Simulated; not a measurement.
{"formula": "LiBe2AlTe4", "space_group": "I-42m", "property": "orbital make-up of the electronic states", "method": {"name": "r²SCAN+rVV10, with Löwdin's projections of the states", "program": "our DFT code", "known_error": "In our tests on 61 crystals, our DFT code and VASP agreed within 0.05 eV on a centre and 1 point on a share nine times in ten, but another choice of orbitals often changes a share by 10 to 60% of itself, and typically moves a centre by 0.1 eV, or by 0.3 for an early metal's d and 0.7 for a metal's p."}, "notes": ["Our DFT code projects the states on free atoms' orbitals, made orthogonal by Löwdin's method, and our own script averages over energy, so counts and shares are approximate.", "A shell's centre is the mean energy of the middle 80% of its filled states, over all its element's atoms, and its marks are the means around their 10% and 90% points. Its count includes its share of the bonds, so a formally empty shell has one too.", "Energies are from the valence-band top, and states are counted down to −17 eV. A shell may have gaps between its marks, so its centre is a mean and needn't be a level. Weight in a distant band can pull a mark far out, and the centre too.", "The shares of the highest filled and the lowest empty state are means over any states that are degenerate with them. Those within 0.3 eV can differ, since a flatter band nearby can outweigh that state.", "These states are calculated without spin–orbit coupling, which would split Te 5p.", "The remaining notes are on the crystal's structure and ground state.", "The gap in r²SCAN+rVV10 is typically 20 to 30% too narrow, by our tests.", "With spin–orbit coupling a gap in r²SCAN+rVV10 is usually too narrow, so it needn't be nearer the real one than the gap without."], "caution": "Some of these results are doubtful; see the notes after them.", "structure": {"cell": {"a": 5.872, "c": 11.86}, "sites": [["Li", "2a", 0, 0, 0], ["Be", "4d", 0, 0.5, 0.25], ["Al", "2b", 0, 0, 0.5], ["Te", "8i", 0.2486, 0.2486, 0.3643]], "relaxed_in": "r²SCAN+rVV10", "starting_structure": "a calculated one from the Alexandria database"}, "values": {"filled_shells": {"Al 3p": {"electrons_per_atom": 1.8, "centre_eV": null, "lower_mark_eV": null, "upper_mark_eV": -1.3}, "Te 5s": {"electrons_per_atom": 1.6, "centre_eV": -10.82, "lower_mark_eV": -11.5, "upper_mark_eV": -8.4}, "Te 5p": {"electrons_per_atom": 4.4, "centre_eV": -2.26, "lower_mark_eV": -4.6, "upper_mark_eV": -0.6}}, "shares_within_0.3_eV_of_the_valence_band_top_percent": {"Te 5p": 92, "Al 3p": 2, "Te 5s": 1, "the rest": 6}, "shares_within_0.3_eV_of_the_conduction_band_bottom_percent": {"Al 3p": 20, "Te 5p": 11, "Te 5s": 10, "the rest": 59}, "shares_of_the_highest_filled_state_percent": {"Te 5p": 94, "Al 3p": 1, "the rest": 5}, "shares_of_the_lowest_empty_state_percent": {"Te 5p": 28, "Te 5s": 2, "the rest": 71}}, "ground_state": {"method": "r²SCAN+rVV10", "program": "our DFT code", "energy_above_hull_meV_per_atom": 41, "magnetic_order": "none"}, "notes_on_the_results": {"notes": ["Part of Al 3p lies far down, among the s bands, which pull its lower mark down to −10.9 eV, and can pull its centre too, which comes out at −4.38 eV, so neither is given as a value.", "The rest of the states lies in shells that aren't named, such as most elements' outer s, or in no orbital, as between the atoms. At the conduction-band bottom it is so large that the named shells are a poor description. Most metals' empty p shells aren't projected on, so their neighbours' counts and shares take in part of that weight."]}, "run_times": {"this_property": ["Our DFT code, r²SCAN+rVV10 single point with density of states (8 atoms, 5×5×5 k-mesh, 11×11×11 k-mesh for the density of states): 42 s on 16 vCPUs (Intel Xeon)."]}}